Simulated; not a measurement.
{"formula": "RbHf2Br9", "space_group": "P2/c", "property": "electronic permittivity and Born charges", "method": {"name": "HSE06 perturbation theory, with the ions held, on the structure from r²SCAN+rVV10", "program": "dft", "known_error": "In our tests of HSE06 on 19 crystals without moments, the electronic permittivity was typically 2% from the measured one, and at worst 35% too low."}, "notes": ["The indices and the reflectance, at normal incidence, hold well below the gap and above the vibrations, and the polarisability is by Clausius and Mossotti's relation. A single permittivity is a mean over directions, and the single index and the reflectance follow from the mean electronic permittivity. The principal indices are listed lowest first, and the birefringence is their spread.", "Tensors have x along a and y in the plane of a and b, and a Born tensor is that of the atom at its site's listed position, with a row for each direction of the field. An element's sites are numbered in the structure's order.", "The structure's stability wasn't tested in HSE06.", "The values leave out spin–orbit coupling.", "The remaining notes are on the crystal's structure and ground state.", "The gap of a halide in r²SCAN+rVV10 is typically 25 to 35% too narrow, by our tests."], "structure": {"cell": {"a": 9.884, "b": 6.639, "c": 12.816, "beta": 112.66}, "sites": [["Rb", "2e", 0, 0.0885, 0.25], ["Hf", "4g", 0.3222, 0.2433, 0.6315], ["Br", "2f", 0.5, 0.4535, 0.25], ["Br", "4g", 0.1034, 0.3977, 0.6552], ["Br", "4g", 0.2001, 0.0884, 0.0548], ["Br", "4g", 0.2904, 0.4007, 0.4469], ["Br", "4g", 0.4124, 0.0873, 0.8464]], "relaxed_in": "r²SCAN+rVV10", "starting_structure": "a calculated one from the Materials Project"}, "values": {"electronic_permittivity": 3.45, "refractive_index": 1.86, "principal_refractive_indices": [1.84, 1.846, 1.884], "birefringence": 0.044, "reflectance_below_the_gap": 0.09, "electronic_polarisability_Å3_per_formula_unit": 41.6, "electronic_permittivity_tensor": [[3.46, 0, 0.07], [0, 3.39, 0], [0.07, 0, 3.5]], "born_charges_e": [{"site": "Rb", "mean": 1.41, "tensor": [[1.54, 0, -0.05], [0, 1.23, 0], [0.1, 0, 1.45]]}, {"site": "Hf", "mean": 4.07, "tensor": [[4.14, 0.04, 0.3], [0.05, 3.85, -0.02], [0.22, 0.01, 4.23]]}, {"site": "Br1", "mean": -1.06, "tensor": [[-0.85, 0, -0.57], [0, -1.3, 0], [-0.54, 0, -1.03]]}, {"site": "Br2", "mean": -1.08, "tensor": [[-1.92, 0.62, 0.23], [0.58, -0.85, -0.12], [0.09, -0.08, -0.46]]}, {"site": "Br3", "mean": -1.04, "tensor": [[-0.7, 0.51, -0.21], [0.5, -1.6, 0.48], [-0.21, 0.52, -0.81]]}, {"site": "Br4", "mean": -1.02, "tensor": [[-0.5, -0.15, 0.26], [-0.17, -0.72, 0.6], [0.27, 0.51, -1.83]]}, {"site": "Br5", "mean": -1.11, "tensor": [[-1.35, -0.35, -0.26], [-0.36, -0.63, 0.25], [-0.15, 0.29, -1.34]]}]}, "ground_state": {"method": "r²SCAN+rVV10", "program": "dft", "energy_above_hull_meV_per_atom": 3, "magnetic_order": "none"}, "run_times": {"this_property": ["HSE06 single point (24 atoms, 9 k-points): 80 s on 16 vCPUs (Intel Xeon).", "HSE06 DFPT permittivity and Born charges with their ground state (24 atoms, 9 k-points, further k-points of its own for the field's response): 6.0 min on 32 vCPUs (Intel Xeon).", "Together these used 3.5 vCPU-hours."]}}